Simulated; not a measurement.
{"formula": "K2Sm2IrO7", "space_group": "R-3c", "property": "relaxed structure and formation energy", "method": {"name": "r²SCAN", "program": "our DFT code", "known_error": "On compounds of trivalent lanthanides with 4f in the core in our tests, it missed measured volumes by 1.5% and five formation enthalpies by 0.1 eV per atom on average. Its competing phases and elements may have used any of our builds. Put on one zero, their energies agreed within 0.13 meV per atom in nine of ten, but about one magnetic run in fifty ended in another state."}, "notes": ["A learned potential took the relaxation's first steps, and DFT finished it. No distortion of lower symmetry was looked for, except any that an order of spins or orbitals brings, so the crystal may be unstable against one.", "The values with spin–orbit coupling rest on a further run, with no atom moved and the spins started along c. All the others leave it out.", "The hull is built from a list of measured and predicted phases of these elements, in the same method. Most of those were relaxed by a learned potential and then loosely by DFT, which in a few left the potential's cell as it was.", "A label such as O1 counts that element's sites, in the structure's order.", "The formation energy is relative to bcc K, rhombohedral Sm, fcc Ir and O₂ molecules.", "Our list of phases has no other structure of this formula, so none was compared.", "Sm is calculated as trivalent, with its 4f electrons held in the core, so their moment and levels are left out. Its PAW file is pslibrary's, regenerated with an added f projector that was set by agreement with VASP.", "Holding 4f in the core leaves false steps in formation energy from one lanthanide to the next. In our tests against measurement, and relative to La₂O₃, the sesquioxides in plain r²SCAN are bound too weakly by 0.4 eV for each Pr, 0.25 for Nd and 0.1 for Sm, and too strongly by up to 0.1 for Tb to Er and 0.2 for Tm. Gd's and Lu's, with 4f in the valence, are 0.15 and 0.2 too weak on that scale. The steps are smaller in alloys. The energy above the hull mostly cancels these steps. A frozen 4f shell overstates the lanthanides' contraction. In our r²SCAN tests against measured cells, insulators' volumes were typically 2% too large with Pr or Nd and 1 to 2% too small with Dy to Tm, against 0.5% too large with Y, La or Lu. Sm's empty 4f level may really lie below the conduction band, and narrow the gap.", "Its gap is called direct or indirect in the zone of the magnetic cell, which is twice as large as the crystal's primitive cell and folds its bands.", "Its values with spin–orbit coupling are our DFT code's without it, plus the changes that VASP finds in r²SCAN, since our DFT code can't add it with our PAW files that hold 4f electrons in the core.", "The magnetic orders were compared without spin–orbit coupling, which is strong on Ir, and can change which is lowest.", "r²SCAN can choose the wrong magnetic order, or give one to a crystal that really has none."], "caution": "Some of these results are doubtful; see the notes after them.", "values": {"formation_energy_eV_per_atom": -2.319, "energy_above_hull_meV_per_atom": 0, "band_gap_eV": 0.96, "gap_is_direct": false, "least_direct_gap_eV": 1.0, "density_g_per_cm3": 6.56, "volume_Å3_per_atom": 14.41, "magnetic_order_without_4f_moments": "antiferromagnetic", "kind_of_order_is_decided_in_this_method": true, "net_moment_without_4f_moments_μB_per_formula_unit": 0.0, "formation_energy_with_spin_orbit_eV_per_atom": -2.313, "band_gap_with_spin_orbit_eV": 0.88, "dimensions_of_bonding": 3, "is_polar": false, "nearest_neighbours_Å": {"Ir–O": 1.93, "Sm–O": 2.23, "K–O": 2.65}, "neighbours": {"K": "9 O (3 at 2.65, 3 at 2.79 and 3 at 3.26 Å) and 3 K at 3.26 Å", "Sm": "7 O (1 at 2.23, 3 at 2.35 and 3 at 2.61 Å) [3 more O at 3.29 Å]", "Ir": "6 O at 1.93 Å [IrO₆ octahedron, angles 86 to 94°]", "O1": "2 Sm at 2.23 Å (180° apart) and 6 K at 3.26 Å", "O2": "1 Ir at 1.93 Å, 2 Sm at 2.35 and 2.61 Å and 2 K at 2.65 and 2.79 Å"}, "shortest_distances_of_other_pairs_Å": {"K–Ir": 3.28, "Sm–Ir": 3.38, "Sm–Sm": 3.73, "K–Sm": 3.87}, "lowest_mixture_of_other_formulas": [{"formula": "K3IrO5", "space_group": "C2/m", "share_of_atoms": 0.438, "formation_energy_eV_per_atom": -1.322, "structure_is_from": "our own calculations"}, {"formula": "Sm5Ir2O12", "space_group": "C2/m", "share_of_atoms": 0.264, "formation_energy_eV_per_atom": -2.821, "structure_is_from": "Alexandria"}, {"formula": "Sm2O3", "space_group": "Ia-3", "share_of_atoms": 0.243, "formation_energy_eV_per_atom": -3.729, "structure_is_from": "the Materials Project"}, {"formula": "K3IrO4", "space_group": "I4/mmm", "share_of_atoms": 0.056, "formation_energy_eV_per_atom": -1.39, "structure_is_from": "Alexandria"}], "energy_above_that_mixture_meV_per_atom": -12}, "structure": {"cell": {"a": 5.635, "c": 37.738}, "sites": [["K", "12c", 0, 0, 0.0869], ["Sm", "12c", 0, 0, 0.191], ["Ir", "6b", 0, 0, 0], ["O", "6a", 0, 0, 0.25], ["O", "36f", 0.0121, 0.4226, 0.1938]], "relaxed_in": "r²SCAN", "before_relaxation": {"source": "a calculated one from the Materials Project", "space_group": "R-3c", "cell": {"a": 5.736, "c": 37.943}, "sites": [["K", "12c", 0, 0, 0.087], ["Sm", "12c", 0, 0, 0.1908], ["Ir", "6b", 0, 0, 0], ["O", "6a", 0, 0, 0.25], ["O", "36f", 0.0141, 0.4163, 0.1939]]}}, "notes_on_the_results": {"notes": ["Through its 7 O, Sm shares edges with 3 Sm and 3 Ir, and a corner with 1 Sm. Through its 6 O, Ir shares edges with 6 Sm. That count leaves out K.", "The relaxed crystal is itself among the listed phases, one from the Materials Project, and the Materials Project or the COD lists a sample in its space group.", "In VASP's r²SCAN, the gap with spin–orbit coupling is 0.89 eV, against 0.97 eV without it.", "Without a U, the gap in r²SCAN of a compound with moments on an open d shell can be several times too narrow."]}, "run_times": {"relaxation_and_ground_state": ["The learned potential PET-OMat, first guess at the structure, which DFT may not use (24 atoms): 9 s on 4 vCPUs (Intel Xeon).", "Our DFT code, r²SCAN single point, 4 runs (24 atoms): from 12 s (50 k-points, light settings) to 17 s (64 k-points, spin-polarised, light settings) on 4 vCPUs (AMD EPYC), summing to 60 s.", "Our DFT code, r²SCAN single point, 10 runs (spin-polarised): from 7 s (24 atoms, 50 k-points, light settings) to 55 s (48 atoms, 64 k-points, light settings) on 16 vCPUs (AMD EPYC), summing to 3.6 min.", "Our DFT code, r²SCAN relaxation (24 atoms, 50 k-points, spin-polarised, 6 steps): 18 s on 16 vCPUs (AMD EPYC).", "Our DFT code, r²SCAN single point with band energies, 2 runs (48 atoms, 72 k-points, spin-polarised): 80 s (bands at 50 k-points) and 1.8 min (bands at 90 k-points) on 16 vCPUs (AMD EPYC)."]}}